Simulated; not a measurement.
{"formula": "CaZrNbIr2", "space_group": "I-4m2", "property": "electric field gradients and quadrupole couplings", "method": {"name": "r²SCAN", "program": "dft", "known_error": "These runs use's own PAW data, which differ from the ground state's."}, "notes": ["The gradients are for atoms at rest. Vzz is the tensor's principal value of largest size. A coupling is the size of eQVzz/h, for the isotope's tabulated quadrupole moment Q (Stone, IAEA, INDC(NDS)-0833, 2021).", "Spin–orbit coupling is left out, which can move the gradients at and beside Ir. In our tests it moved some heavy elements' by next to nothing, and Bi's in Bi₂Se₃ by over half."], "caution": "Some of these results are doubtful; see the notes after them.", "values": {"sites": {"Ca": {"Vzz_1e21_V_per_m2": 1.7, "asymmetry": 0.0, "isotope": "43Ca", "quadrupole_coupling_size_MHz": 1.68, "highest_NQR_line_MHz": 0.359}, "Zr": {"Vzz_1e21_V_per_m2": 11.7, "asymmetry": 0.0, "isotope": "91Zr", "quadrupole_coupling_size_MHz": 49.9, "highest_NQR_line_MHz": 15.0}, "Nb": {"Vzz_1e21_V_per_m2": 8.32, "asymmetry": 0.0, "isotope": "93Nb", "quadrupole_coupling_size_MHz": 64.3, "highest_NQR_line_MHz": 10.7}, "Ir": {"Vzz_1e21_V_per_m2": -24.3, "asymmetry": 0.33, "Vzz_axis": "along c (towards a neighbouring Ir)", "isotope": "191Ir", "quadrupole_coupling_size_MHz": 480, "highest_NQR_line_MHz": 244}}}, "structure": {"cell": {"a": 4.498, "c": 10.596}, "sites": [["Ca", "2a", 0, 0, 0], ["Zr", "2c", 0, 0.5, 0.25], ["Nb", "2d", 0, 0.5, 0.75], ["Ir", "4e", 0, 0, 0.3792]], "relaxed_in": "r²SCAN", "starting_structure": "a calculated one from the Open Quantum Materials Database"}, "ground_state": {"method": "r²SCAN", "program": "dft", "energy_above_hull_meV_per_atom": 6, "magnetic_order": "none"}, "notes_on_the_results": {"notes": ["By Löwdin's projections in the DFT code, Ir's d orbitals hold 7.95 electrons, and dxy + dx²−y² − (dxz + dyz)/2 − dz² is +0.01, with z along the axis of Vzz. These counts move charge from anions to cations, so they compare only between sites with like neighbours, and to about 0.03 electron. A positive imbalance makes Vzz more positive, but uneven p orbitals, which aren't counted, often outweigh it.", "The gradient at Ir is less sure than the known error says.", "At Ca, Zr and Nb, a coarser mesh of k-points may change the gradient by up to a quarter, or by 0.04 × 10²¹ V/m² where it is small."]}, "run_times": {"this_property": ["r²SCAN single point with electric field gradients (5 atoms, 3,888 k-points): 1.8 min on 4 vCPUs (Intel Xeon).", "r²SCAN single point with electric field gradients on a coarser k-mesh as a check (5 atoms, 1,728 k-points): 23 s on 4 vCPUs (Intel Xeon).", "r²SCAN single point (5 atoms, 864 k-points): 16 s on 4 vCPUs (AMD EPYC).", "Together these used 9.9 vCPU-minutes."]}}